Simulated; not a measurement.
{"formula": "BaRh3Zn2", "space_group": "P6/mmm", "property": "relaxed structure and formation energy", "method": {"name": "r²SCAN", "program": "dft", "known_error": "On alloys and other crystals with few anions or none in our tests, it missed measured formation enthalpies by 0.05 eV per atom and volumes by 1.5% on average. Its competing phases and elements may have used any of our builds. Put on one zero, their energies agreed within 0.13 meV per atom in nine of ten, but about one magnetic run in fifty ended in another state."}, "notes": ["A learned potential took the relaxation's first steps, and DFT finished it. No distortion of lower symmetry was looked for, except any that an order of spins or orbitals brings, so the crystal may be unstable against one.", "The hull is built from a list of measured and predicted phases of these elements, in the same method. Most of those were relaxed by a learned potential and then loosely by DFT, which in a few left the potential's cell as it was.", "In our tests the cohesive energies of 22 transition metals missed by 0.4 eV per atom on average, and a compound carries its elements' errors in proportion.", "The states at the Fermi level are averaged over about 0.1 eV.", "The formation energy is relative to bcc Ba, fcc Rh and hcp Zn.", "Our list of phases has no other structure of this formula, so none was compared."], "structure": {"cell": {"a": 5.63, "c": 3.95}, "sites": [["Ba", "1a", 0, 0, 0], ["Rh", "3g", 0.5, 0, 0.5], ["Zn", "2c", "1/3", "2/3", 0]], "relaxed_in": "r²SCAN", "before_relaxation": {"source": "a calculated one from the Alexandria database", "space_group": "P6/mmm", "cell": {"a": 5.672, "c": 4.028}, "sites": [["Ba", "1a", 0, 0, 0], ["Rh", "3g", 0.5, 0, 0.5], ["Zn", "2c", "1/3", "2/3", 0]]}}, "values": {"formation_energy_eV_per_atom": -0.349, "energy_above_hull_meV_per_atom": 34, "cohesive_energy_eV_per_atom": 3.9, "band_gap_eV": 0.0, "states_at_fermi_level_per_eV_per_atom": 0.72, "unenhanced_sommerfeld_coefficient_mJ_per_K2_per_mol_of_atoms": 1.7, "density_g_per_cm3": 8.84, "volume_Å3_per_atom": 18.07, "magnetic_order": "none", "dimensions_of_bonding": 3, "is_polar": false, "nearest_neighbours_Å": {"Rh–Zn": 2.56, "Ba–Zn": 3.25}, "neighbours": {"Ba": "6 Zn at 3.25 Å, 12 Rh at 3.44 Å and 2 Ba at 3.95 Å", "Rh": "4 Zn at 2.56 Å, 4 Rh at 2.81 Å and 4 Ba at 3.44 Å", "Zn": "6 Rh at 2.56 Å, 3 Zn at 3.25 Å and 3 Ba at 3.25 Å"}, "lowest_mixture_of_other_formulas": [{"formula": "BaRh2Zn", "space_group": "R-3m", "share_of_atoms": 0.667, "formation_energy_eV_per_atom": -0.356, "structure_is_from": "Alexandria"}, {"formula": "RhZn", "space_group": "Pm-3m", "share_of_atoms": 0.333, "formation_energy_eV_per_atom": -0.436, "structure_is_from": "the Materials Project"}], "energy_above_that_mixture_meV_per_atom": 34}, "notes_on_the_results": {"notes": ["The relaxed crystal is itself among the listed phases, one from Alexandria.", "No lower state came from starting with parallel or opposed spins."]}, "run_times": {"relaxation_and_ground_state": ["The learned potential PET-MAD, first guess at the structure, which DFT may not use (6 atoms): 14 s on 4 vCPUs (Intel Xeon).", "r²SCAN single point, 11 runs: from 5 s (6 atoms, 441 k-points, light settings) to 16 s (6 atoms, 441 k-points, spin-polarised, light settings) on 4 vCPUs (AMD EPYC), summing to 1.7 min.", "r²SCAN single point, 3 runs (12 atoms, spin-polarised, light settings): from 9 s (245 k-points) to 15 s (216 k-points) on 16 vCPUs (AMD EPYC), summing to 35 s.", "r²SCAN relaxation (6 atoms, 490 k-points, 4 steps): 9 s on 4 vCPUs (AMD EPYC).", "r²SCAN single point with band energies (6 atoms, 490 k-points, bands at 185 k-points): 9 s on 4 vCPUs (AMD EPYC).", "Together these used 18 vCPU-minutes."]}}